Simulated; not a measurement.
{"formula": "(NH4)2SO3·H2O", "space_group": "P2_1/c", "property": "electric field gradients and quadrupole couplings", "method": {"name": "r²SCAN+rVV10", "program": "dft", "known_error": "In our tests on 74 crystals, 83 quadrupole couplings of various elements lay typically 10% from the measured ones, and within 25% four times in five, though small ones can be far off."}, "notes": ["The gradients are for atoms at rest. Vzz is the tensor's principal value of largest size. A coupling is the size of eQVzz/h, for the isotope's tabulated quadrupole moment Q (Stone, IAEA, INDC(NDS)-0833, 2021). A site's number counts its element's sites in the structure's order.", "Our tests had no ²H, and no ¹⁴N in a molecule. Where water or a CH₃, NH₃ or NH₄ group turns, a measured coupling is an average, and can be far smaller.", "The remaining notes are on the crystal's structure and ground state.", "In a crystal of molecules, the gap in r²SCAN+rVV10 was typically 35 to 45% narrower than by G₀W₀ in our tests."], "caution": "Some of these results are doubtful; see the notes after them.", "structure": {"cell": {"a": 6.279, "b": 7.973, "c": 12.248, "beta": 98.79}, "sites": [["N", "4e", 0.193, 0.2013, 0.3492], ["N", "4e", 0.2349, 0.6971, 0.4105], ["H", "4e", 0.0576, 0.1285, 0.3221], ["H", "4e", 0.0802, 0.7606, 0.9141], ["H", "4e", 0.1884, 0.1898, 0.8026], ["H", "4e", 0.196, 0.2259, 0.4327], ["H", "4e", 0.2307, 0.6112, 0.3473], ["H", "4e", 0.2973, 0.6427, 0.4856], ["H", "4e", 0.3223, 0.0809, 0.1062], ["H", "4e", 0.3262, 0.1285, 0.341], ["H", "4e", 0.3325, 0.7047, 0.8928], ["H", "4e", 0.4173, 0.5561, 0.6901], ["S", "4e", 0.2691, 0.0392, 0.6159], ["O", "4e", 0.1547, 0.0092, 0.7166], ["O", "4e", 0.2024, 0.2185, 0.5784], ["O", "4e", 0.3752, 0.5348, 0.611], ["O", "4e", 0.4913, 0.5533, 0.836]], "relaxed_in": "r²SCAN+rVV10", "starting_structure": "a calculated one from the Materials Project"}, "values": {"sites": {"N1": {"Vzz_1e21_V_per_m2": -0.21, "asymmetry": 0.6, "Vzz_axis": "towards a neighbouring H", "isotope": "14N", "quadrupole_coupling_size_MHz": 0.105, "highest_NQR_line_MHz": 0.094}, "N2": {"Vzz_1e21_V_per_m2": 0.35, "asymmetry": 0.81, "Vzz_axis": "towards a neighbouring H", "isotope": "14N", "quadrupole_coupling_size_MHz": 0.172, "highest_NQR_line_MHz": 0.164}, "H1": {"Vzz_1e21_V_per_m2": 2.43, "asymmetry": 0.02, "isotope": "2H", "quadrupole_coupling_size_MHz": 0.168, "highest_NQR_line_MHz": 0.127}, "H2": {"Vzz_1e21_V_per_m2": 2.61, "asymmetry": 0.0, "isotope": "2H", "quadrupole_coupling_size_MHz": 0.181, "highest_NQR_line_MHz": 0.136}, "H3": {"Vzz_1e21_V_per_m2": 2.55, "asymmetry": 0.02, "isotope": "2H", "quadrupole_coupling_size_MHz": 0.176, "highest_NQR_line_MHz": 0.133}, "H4": {"Vzz_1e21_V_per_m2": 2.55, "asymmetry": 0.02, "isotope": "2H", "quadrupole_coupling_size_MHz": 0.176, "highest_NQR_line_MHz": 0.133}, "H5": {"Vzz_1e21_V_per_m2": 2.82, "asymmetry": 0.01, "isotope": "2H", "quadrupole_coupling_size_MHz": 0.195, "highest_NQR_line_MHz": 0.147}, "H6": {"Vzz_1e21_V_per_m2": 2.52, "asymmetry": 0.03, "isotope": "2H", "quadrupole_coupling_size_MHz": 0.174, "highest_NQR_line_MHz": 0.132}, "H7": {"Vzz_1e21_V_per_m2": 3.47, "asymmetry": 0.13, "isotope": "2H", "quadrupole_coupling_size_MHz": 0.24, "highest_NQR_line_MHz": 0.188}, "H8": {"Vzz_1e21_V_per_m2": 2.62, "asymmetry": 0.01, "isotope": "2H", "quadrupole_coupling_size_MHz": 0.181, "highest_NQR_line_MHz": 0.137}, "H9": {"Vzz_1e21_V_per_m2": 2.55, "asymmetry": 0.01, "isotope": "2H", "quadrupole_coupling_size_MHz": 0.176, "highest_NQR_line_MHz": 0.133}, "H10": {"Vzz_1e21_V_per_m2": 3.47, "asymmetry": 0.13, "isotope": "2H", "quadrupole_coupling_size_MHz": 0.24, "highest_NQR_line_MHz": 0.188}, "S": {"Vzz_1e21_V_per_m2": -20.4, "asymmetry": 0.01, "isotope": "33S", "quadrupole_coupling_size_MHz": 34.2, "highest_NQR_line_MHz": 17.1}, "O1": {"Vzz_1e21_V_per_m2": 12.3, "asymmetry": 0.06, "isotope": "17O", "quadrupole_coupling_size_MHz": 7.59, "highest_NQR_line_MHz": 2.28}, "O2": {"Vzz_1e21_V_per_m2": 12.3, "asymmetry": 0.09, "isotope": "17O", "quadrupole_coupling_size_MHz": 7.63, "highest_NQR_line_MHz": 2.29}, "O3": {"Vzz_1e21_V_per_m2": -13.6, "asymmetry": 0.77, "isotope": "17O", "quadrupole_coupling_size_MHz": 8.44, "highest_NQR_line_MHz": 2.32}, "O4": {"Vzz_1e21_V_per_m2": 12.2, "asymmetry": 0.1, "isotope": "17O", "quadrupole_coupling_size_MHz": 7.55, "highest_NQR_line_MHz": 2.26}}}, "ground_state": {"method": "r²SCAN+rVV10", "program": "dft", "energy_above_hull_meV_per_atom": 32, "magnetic_order": "none"}, "notes_on_the_results": {"notes": ["By Löwdin's projections, N1's p orbital along the axis of Vzz holds 1.43 electrons, and the two across it 1.42 each on average; N2's p orbital along the axis of Vzz holds 1.41 electrons, and the two across it 1.42 each on average. These counts move charge from anions to cations, so they compare only between sites with like neighbours, and to about 0.03 electron. In our tests an imbalance of under 0.2 electron followed the gradient poorly.", "Where the asymmetry is near 1, Vzz's sign and axis say little.", "The remaining notes are on the crystal's structure and ground state.", "Learned potentials relaxed some other structures of this formula and put them higher, and DFT didn't calculate them, so one may still be lower."]}, "run_times": {"this_property": ["r²SCAN+rVV10 single point with electric field gradients (68 atoms, 72 k-points): 40 s on 16 vCPUs (Intel Xeon).", "r²SCAN+rVV10 single point (68 atoms, 72 k-points): 30 s on 16 vCPUs (AMD EPYC).", "Together these used 19 vCPU-minutes."]}}